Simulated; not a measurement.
{"series": "Capture at the levels of As_C–Mg_C in diamond", "what_changes": "the charge", "about": "These values are gathered from the members' own records, and the series may have further members that aren't given here. A pair of members is compared in the methods that have both. The methods disagree on it if two put it in opposite orders, each by more than any stated margin, and it's otherwise too close to tell if one is within that margin. Signs are counted likewise. A percentage is null where the mean size is within the margin. Agreement between methods doesn't show that they're right.", "quantities": [{"quantity": "the level above the valence band, in eV", "methods_and_checks": ["DFT, in supercells of 120 to 224 sites, with the screened hybrid HSE06, r²SCAN with 1/ε∞ of exact exchange (DD-r²SCAN), the middle-range hybrid HISS and plain r²SCAN. Each has its own band edges and its own curves, along the line between the two charges' minima. A small v is a vacancy. HSE06's levels passed their lab check, missing 55 measured ones, mostly in Si, Ge and GaN, by 0.13 eV on average (10% of the gap), while HISS's and r²SCAN's failed it. HSE06's differences within a host missed by 0.14 eV, nearly their own mean size, its only three in oxides were about 0.4 eV too shallow, and no gate oxide or silicon nitride was checked."], "members": [{"member": "(+1/0)", "note": "Its own record has further notes. In As_C–Mg_C(+1), Mg has left its site.", "HSE06": 2.39, "DD-r²SCAN": 2.47, "HISS": 2.68, "r²SCAN": 1.89}, {"member": "(0/-1)", "HSE06": 3.23, "DD-r²SCAN": 3.39, "HISS": 3.52, "r²SCAN": 2.8}], "agreement": {"margin": 0.03, "all methods": {"on_each_member's_sign": {"agree": 2, "disagree": 0}, "on_each_pair's_order": {"agree": 1, "disagree": 0}}, "DD-r²SCAN against HSE06": {"on_each_member's_sign": {"agree": 2, "disagree": 0}, "on_each_pair's_order": {"agree": 1, "disagree": 0}, "mean_difference": 0.12, "mean_absolute_difference_as_percent_of_the_mean_size": 4.3, "mean_absolute_difference_in_changes_between_members_as_percent_of_their_mean_size": 9.5}, "HISS against HSE06": {"on_each_member's_sign": {"agree": 2, "disagree": 0}, "on_each_pair's_order": {"agree": 1, "disagree": 0}, "mean_difference": 0.29, "mean_absolute_difference_as_percent_of_the_mean_size": 10.3, "mean_absolute_difference_in_changes_between_members_as_percent_of_their_mean_size": 0.0}, "r²SCAN against HSE06": {"on_each_member's_sign": {"agree": 2, "disagree": 0}, "on_each_pair's_order": {"agree": 1, "disagree": 0}, "mean_difference": -0.465, "mean_absolute_difference_as_percent_of_the_mean_size": 16.5, "mean_absolute_difference_in_changes_between_members_as_percent_of_their_mean_size": 8.3}}}, {"quantity": "the mean of the two charges' relaxation energies, in eV", "methods_and_checks": ["DFT, in supercells of 120 to 224 sites, with the screened hybrid HSE06, r²SCAN with 1/ε∞ of exact exchange (DD-r²SCAN), the middle-range hybrid HISS and plain r²SCAN. Each has its own band edges and its own curves, along the line between the two charges' minima. A small v is a vacancy. These missed their lab check: 20 in HSE06, mostly in GaN, were too large by 0.17 eV on average (53% of their mean), as an offset and not a factor, though changes within a host were good to 28%."], "members": [{"member": "(+1/0)", "note": "Its own record has further notes. In As_C–Mg_C(+1), Mg has left its site.", "HSE06": 0.46, "DD-r²SCAN": 0.47, "HISS": 0.54, "r²SCAN": 0.4}, {"member": "(0/-1)", "HSE06": 0.34, "DD-r²SCAN": 0.35, "HISS": 0.4, "r²SCAN": 0.3}], "agreement": {"margin": 0.03, "all methods": {"on_each_member's_sign": {"agree": 2, "disagree": 0}, "on_each_pair's_order": {"agree": 1, "disagree": 0}}, "DD-r²SCAN against HSE06": {"on_each_member's_sign": {"agree": 2, "disagree": 0}, "on_each_pair's_order": {"agree": 1, "disagree": 0}, "mean_difference": 0.01, "mean_absolute_difference_as_percent_of_the_mean_size": 2.5, "mean_absolute_difference_in_changes_between_members_as_percent_of_their_mean_size": 0.0}, "HISS against HSE06": {"on_each_member's_sign": {"agree": 2, "disagree": 0}, "on_each_pair's_order": {"agree": 1, "disagree": 0}, "mean_difference": 0.07, "mean_absolute_difference_as_percent_of_the_mean_size": 17.5, "mean_absolute_difference_in_changes_between_members_as_percent_of_their_mean_size": 16.7}, "r²SCAN against HSE06": {"on_each_member's_sign": {"agree": 2, "disagree": 0}, "on_each_pair's_order": {"agree": 1, "disagree": 0}, "mean_difference": -0.05, "mean_absolute_difference_as_percent_of_the_mean_size": 12.5, "mean_absolute_difference_in_changes_between_members_as_percent_of_their_mean_size": 16.7}}}]}